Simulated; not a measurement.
{"formula": "Cs2RbNp3O12", "space_group": "R-3m", "property": "relaxed structure and formation energy", "method": {"name": "r²SCAN", "program": "dft", "known_error": "On compounds of Pa to Cm in our tests, with or without rVV10, it missed over 50 measured formation enthalpies by 0.07 to 0.08 eV per atom and 147 volumes by 2.2% on average."}, "notes": ["A learned potential took the relaxation's first steps, and DFT finished it. No distortion of lower symmetry was looked for, except any that an order of spins or orbitals brings, so the crystal may be unstable against one.", "The values with spin–orbit coupling rest on a further run, with no atom moved. All the others leave it out. With Pa to Cm we haven't tested the coupling's effect on the formation energy against measurement, and it can differ much between functionals and between programs.", "The hull is built from a list of measured and predicted phases of these elements, in the same method. Most of those were relaxed by a learned potential and then loosely by DFT, which in a few left the potential's cell as it was.", "In our tests the cohesive energies of Th to Cm missed by up to 1 eV per atom.", "A label such as O1 counts that element's sites, in the structure's order.", "The formation energy is relative to bcc Cs, bcc Rb, α-Np and O₂ molecules.", "Our list of phases has no other structure of this formula, so none was compared.", "Neptunium has no stable isotope, so this crystal is radioactive.", "Where empty 5f levels set the gap, that in r²SCAN can be far narrower than a hybrid functional's, and we haven't tested it against measurement.", "With spin–orbit coupling a gap in r²SCAN is usually too narrow, so it needn't be nearer the real one than the gap without."], "structure": {"cell": {"a": 8.02, "c": 18.553}, "sites": [["Cs", "6c", 0, 0, 0.3933], ["Rb", "3a", 0, 0, 0], ["Np", "9d", 0.5, 0, 0.5], ["O", "18h", 0.1271, 0.8729, 0.1485], ["O", "18h", 0.1402, 0.8598, 0.7377]], "relaxed_in": "r²SCAN", "before_relaxation": {"source": "a calculated one from the Alexandria database", "space_group": "R-3m", "cell": {"a": 8.09, "c": 19.082}, "sites": [["Cs", "6c", 0, 0, 0.3892], ["Rb", "3a", 0, 0, 0], ["Np", "9d", 0.5, 0, 0.5], ["O", "18h", 0.1265, 0.8735, 0.1516], ["O", "18h", 0.1438, 0.8562, 0.738]]}}, "values": {"formation_energy_eV_per_atom": -2.618, "energy_above_hull_meV_per_atom": 22, "cohesive_energy_eV_per_atom": 5.36, "band_gap_eV": 1.2, "gap_is_direct": true, "least_direct_gap_eV": 1.2, "density_g_per_cm3": 6.05, "volume_Å3_per_atom": 19.14, "magnetic_order": "none", "formation_energy_with_spin_orbit_eV_per_atom": -2.67, "band_gap_with_spin_orbit_eV": 0.79, "least_direct_gap_with_spin_orbit_eV": 0.79, "dimensions_of_bonding": 3, "is_polar": false, "nearest_neighbours_Å": {"Np–O": 1.81, "Rb–O": 2.99, "Cs–O": 3.11}, "neighbours": {"Cs": "9 O (3 at 3.11, 3 at 3.30 and 3 at 3.68 Å) [6 more O at 4.03 Å]", "Rb": "12 O (6 at 2.99 and 6 at 3.27 Å)", "Np": "6 O (2 at 1.81 and 4 at 2.12 Å, the nearest two 180° apart) [NpO₆ octahedron, uneven bonds]", "O1": "2 Np at 2.12 Å (142° apart), 1 Rb at 3.27 Å and 2 Cs at 3.30 and 3.68 Å", "O2": "1 Np at 1.81 Å, 1 Rb at 2.99 Å and 1 Cs at 3.11 Å"}, "shortest_distances_of_other_pairs_Å": {"Rb–Np": 3.86, "Cs–Cs": 3.96}, "lowest_mixture_of_other_formulas": [{"formula": "CsNpO4", "space_group": "P2_1/c", "share_of_atoms": 0.667, "formation_energy_eV_per_atom": -2.639, "structure_is_by_analogy": true}, {"formula": "Rb2Np2O7", "space_group": "Imma", "share_of_atoms": 0.306, "formation_energy_eV_per_atom": -2.879, "structure_is_by_analogy": true}, {"formula": "O2", "space_group": "C2/m", "share_of_atoms": 0.028, "formation_energy_eV_per_atom": -0.028, "structure_is_from": "the Materials Project"}], "energy_above_that_mixture_meV_per_atom": 22}, "notes_on_the_results": {"notes": ["Through its 6 O, Np shares corners with 4 Np (Np–O–Np 142°). That count leaves out Cs and Rb.", "No moments survive from a start with parallel spins.", "The band gap is direct, at the zone-boundary point k = (0, 0, 1.5). Here k is in the reciprocal axes of the conventional cell."]}, "run_times": {"relaxation_and_ground_state": ["The learned potential PET-OMat, first guess at the structure, which DFT may not use (18 atoms): 9 s on 4 vCPUs (AMD EPYC).", "r²SCAN single point, 3 runs (18 atoms): from 16 s (3×3×3 k-mesh) to 39 s (3×3×3 k-mesh, spin-polarised) on 4 vCPUs, summing to 86 s.", "r²SCAN single point (18 atoms, 3×3×3 k-mesh, spin-polarised): 28 s on 16 vCPUs (AMD EPYC).", "r²SCAN relaxation (18 atoms, 3×3×3 k-mesh, 7 steps): 60 s on 4 vCPUs (Intel Xeon).", "r²SCAN single point with band energies (18 atoms, 3×3×3 k-mesh, bands at 43 k-points): 14 s on 16 vCPUs (Intel Xeon).", "r²SCAN single point with band energies, 2 runs (18 atoms, 3×3×3 k-mesh): 15 s (bands at 12 k-points) and 18 s (bands at 11 k-points) on 4 vCPUs.", "r²SCAN+SOC single point with band energies, 2 runs (18 atoms, 3×3×3 k-mesh): 45 s (bands at 7 k-points) and 2.6 min (with a search for the band edges over many further k-points) on 16 vCPUs (AMD EPYC).", "Together these used 78 vCPU-minutes."]}}